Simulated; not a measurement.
{"material": "amorphous SiO₂/largely crystalline HfO₂ with an oxide layer of 75% Ba and 25% V", "family": "dipole layers between amorphous silica and largely crystalline hafnia", "design": {"dopant": "V", "codopant": "Ba", "share": 75}, "added_cations_1e14_per_cm2": {"Ba": 5.44, "V": 1.81}, "method": "Learned potentials made this structure. NEP89 quenched the two films, and PET-MAD relaxed them, and then, with every mass set to 25 u, melted the middle of the stack at 5000 K, held it at 3200 K for 4.5 ps, cooled it to 1400 K in 9 ps and then to 100 K, and relaxed it. r²SCAN at 500 eV (PAW, Γ point, dipole correction) then relaxed it for up to 12 steps, towards 0.12 eV/Å. Atoms tagged 0 stayed where the potentials put them, and those tagged 2 moved as one body. The undoped stacks' and crystalline oxides' values were calculated beforehand in the DFT code, with the same PAW files. A threshold shift is the vacuum step of a blank, which is the same stack with a layer of HfO₂, less this stack's.", "check_against_measurements": "This method missed its check: for six elements, differences between mean shifts were 0.32 V off, where 0.25 was allowed and predicting no change gives 0.44. That supports a large change's direction, and not its size. The other quantities are unchecked. No measured shift was compared for Ba. No measured shift was compared for V.", "limits": "There is no silicon channel, gate metal or fixed charge, and the layer was put at the interface by hand. The potentials have no explicit long-range electrostatics. PET-MAD's energies favour large dipoles more than r²SCAN's do, so it probably exaggerates differences between layers. The slab's free faces can set its gap. The melt's height is fixed by an assumed volume for each oxide, which the added thickness mostly repeats.", "note": "This is one small glass. Its step scatters from glass to glass by 0.6 to 1.2 V, depending on the layer, so only the mean of many is a prediction. A state's shares are as the DFT code divides it among the atoms, and another division would give other shares.", "zero_of_the_shifts": "The blank only adds HfO₂ to HfO₂, which should shift nothing, yet its vacuum step lies 0.26 ± 0.05 V from that of the stack with no layer, for an unknown cause. So the zero of these shifts is unsure by about that much, and those from the blank were mostly more negative than the measured ones.", "threshold_shift_of_all_cells_V": {"mean": -1.229, "standard_error": 0.091, "cells": 128, "mean_from_the_stack_with_no_layer": -0.965}, "r2SCAN": {"vacuum_step_hafnia_less_silica_eV": 0.185, "slab_gap_eV": 1.991, "highest_filled_state_shares": {"Si": 0.01, "O": 0.93, "Hf": 0.02, "V": 0.0, "Ba": 0.04}, "lowest_empty_state_shares": {"Si": 0.0, "O": 0.23, "Hf": 0.03, "V": 0.73, "Ba": 0.0}, "threshold_shift_V": -0.806, "largest_force_left_eV_per_angstrom": 0.098, "dopants": {"Ba": {"effective_coordination_number": 5.66, "oxygen_bond_angstrom": 2.726, "share_of_its_oxygens_on_Si": 0.5, "share_of_its_oxygens_on_Hf": 0.58}, "V": {"effective_coordination_number": 3.74, "oxygen_bond_angstrom": 1.726, "share_of_its_oxygens_on_Si": 0.33, "share_of_its_oxygens_on_Hf": 0.44}}, "Si_O_Si_bridges": 41, "oxygens_on_one_Si": 14, "O_O_bonds": 0}, "structure_from_the_learned_potentials": {"cell_angstrom": [10.5, 10.5, 30.0], "elements": "Si O O Si Si O O O O Si O O O Si O Si O Si O O O O Si O Si Si Si Si O O Si O O O Si Si Si Si O O O O Si O O O Si O O O O O O O O Si O O O O O O O O O Si O Si O Si O Si O O O Hf O O Hf O Hf Hf Hf O O Hf Hf O Hf O O O Hf O Hf O O O O O Hf Hf O O Hf O Hf O O O O O O Hf Hf O O Hf O O O O O Hf O Hf O O O Hf O Hf O O O Hf Hf O O Hf O O O O V O O O V Ba O O O O Ba Ba Ba Ba O O O Ba O", "tags": "0111101011101010110111000111001100110100100001010011111111011110001000012122112121212112222112111121222122111121111221221211222222122112121121211111111111111111111", "positions_angstrom": [[6.169, 8.598, 8.517], [2.418, 8.244, 16.368], [9.999, 3.171, 9.751], [7.875, 0.952, 11.322], [6.915, 6.964, 17.983], [3.147, 6.063, 6.758], [2.877, 5.048, 10.674], [7.966, 6.501, 6.014], [5.467, 8.426, 9.959], [5.3, 5.661, 13.232], [1.065, 1.825, 16.668], [3.481, 0.656, 8.177], [2.888, 8.08, 13.807], [1.668, 5.991, 7.448], [6.805, 10.148, 11.445], [1.436, 3.488, 6.148], [8.711, 0.81, 12.615], [3.183, 3.424, 13.299], [7.749, 8.847, 8.708], [1.692, 3.994, 13.144], [4.944, 0.722, 10.208], [2.16, 7.431, 11.406], [9.06, 3.06, 6.494], [9.16, 4.525, 7.139], [2.323, 1.757, 8.365], [9.64, 4.328, 10.834], [6.71, 3.94, 11.066], [1.729, 6.154, 10.464], [2.502, 4.258, 5.135], [5.231, 5.897, 5.358], [8.998, 8.032, 9.258], [6.35, 4.647, 12.489], [0.892, 1.212, 8.887], [1.892, 6.64, 8.927], [5.326, 9.789, 10.902], [0.205, 3.479, 13.63], [6.396, 6.218, 6.501], [3.466, 7.859, 12.31], [6.425, 4.864, 7.439], [9.197, 1.808, 7.528], [4.586, 6.707, 12.193], [5.918, 7.503, 7.357], [6.14, 3.351, 6.862], [2.119, 2.193, 6.813], [5.834, 2.175, 7.931], [3.038, 2.882, 9.292], [3.899, 4.96, 5.785], [4.16, 9.309, 11.929], [10.445, 3.09, 5.554], [4.702, 3.563, 6.113], [4.074, 10.016, 15.182], [3.729, 2.913, 11.857], [0.227, 5.552, 10.671], [10.336, 4.381, 14.93], [5.336, 4.08, 10.16], [3.764, 3.724, 10.464], [8.06, 4.732, 10.531], [8.869, 0.815, 9.951], [7.493, 2.953, 5.979], [1.432, 10.127, 14.851], [7.475, 7.301, 16.535], [9.872, 8.425, 10.437], [9.705, 3.855, 12.369], [9.209, 6.753, 8.345], [0.376, 6.528, 6.527], [5.028, 0.92, 8.596], [7.064, 2.368, 11.148], [9.854, 1.72, 9.01], [5.696, 10.062, 8.096], [9.309, 6.097, 6.897], [1.32, 4.409, 7.508], [2.667, 9.154, 15.07], [7.403, 10.111, 23.047], [9.073, 6.283, 21.051], [2.149, 2.376, 24.812], [5.653, 3.747, 23.337], [3.314, 2.23, 14.338], [7.286, 0.022, 19.647], [3.905, 6.331, 24.44], [3.956, 9.404, 19.539], [2.152, 3.746, 23.34], [5.64, 4.76, 19.59], [9.152, 8.997, 23.34], [5.304, 1.081, 20.172], [5.655, 5.186, 24.863], [7.298, 1.929, 20.625], [9.194, 4.816, 19.604], [7.401, 7.585, 22.856], [0.405, 6.332, 24.44], [0.4, 7.584, 22.855], [9.152, 7.627, 24.813], [5.641, 3.383, 21.244], [0.291, 7.572, 20.761], [5.654, 10.436, 24.863], [0.131, 3.554, 16.821], [1.835, 4.721, 17.277], [9.813, 10.283, 17.397], [9.109, 8.832, 21.219], [2.15, 7.626, 24.815], [9.354, 1.085, 20.349], [2.152, 8.996, 23.341], [7.404, 6.332, 24.439], [3.897, 7.584, 22.856], [4.027, 1.804, 16.941], [0.403, 1.083, 24.438], [0.402, 10.11, 23.049], [0.426, 2.23, 20.757], [0.242, 1.913, 13.906], [2.108, 3.671, 21.18], [8.317, 8.056, 18.831], [0.399, 2.334, 22.853], [0.338, 3.366, 19.093], [2.116, 1.193, 20.366], [9.202, 9.845, 19.19], [7.408, 7.474, 20.731], [9.152, 10.435, 24.863], [3.896, 2.334, 22.854], [3.798, 2.247, 20.748], [0.404, 4.861, 23.05], [2.153, 10.435, 24.864], [5.776, 8.803, 21.27], [5.65, 2.377, 24.809], [5.916, 7.947, 18.917], [4.077, 7.686, 20.69], [2.155, 5.184, 24.865], [3.903, 1.083, 24.438], [9.15, 2.377, 24.809], [3.903, 4.86, 23.05], [5.65, 7.627, 24.811], [9.153, 3.748, 23.337], [7.314, 3.388, 19.3], [7.403, 1.084, 24.436], [3.902, 10.11, 23.05], [5.604, 10.221, 17.587], [9.185, 3.485, 21.214], [5.652, 8.998, 23.339], [2.15, 4.71, 19.22], [7.398, 2.336, 22.853], [9.28, 4.927, 17.578], [10.139, 0.767, 15.588], [9.154, 5.186, 24.863], [9.291, 9.569, 14.812], [7.404, 4.863, 23.047], [2.18, 8.254, 21.264], [5.596, 9.895, 19.151], [0.579, 5.92, 19.64], [5.645, 6.204, 20.978], [3.485, 6.191, 19.441], [4.377, 1.315, 15.442], [2.188, 10.469, 17.982], [3.943, 3.572, 19.23], [4.1, 4.68, 13.822], [0.457, 8.832, 19.26], [5.958, 1.656, 15.106], [10.106, 7.62, 16.629], [3.738, 6.106, 16.215], [6.856, 9.208, 14.803], [0.223, 9.968, 12.5], [7.441, 5.921, 19.25], [5.923, 6.42, 14.454], [5.775, 5.646, 17.667], [7.356, 4.164, 15.777], [9.045, 2.339, 16.203]]}, "structure_after_r2SCAN": {"cell_angstrom": [10.5, 10.5, 30.0], "elements": "Si O O Si Si O O O O Si O O O Si O Si O Si O O O O Si O Si Si Si Si O O Si O O O Si Si Si Si O O O O Si O O O Si O O O O O O O O Si O O O O O O O O O Si O Si O Si O Si O O O Hf O O Hf O Hf Hf Hf O O Hf Hf O Hf O O O Hf O Hf O O O O O Hf Hf O O Hf O Hf O O O O O O Hf Hf O O Hf O O O O O Hf O Hf O O O Hf O Hf O O O Hf Hf O O Hf O O O O V O O O V Ba O O O O Ba Ba Ba Ba O O O Ba O", "tags": "0111101011101010110111000111001100110100100001010011111111011110001000012122112121212112222112111121222122111121111221221211222222122112121121211111111111111111111", "positions_angstrom": [[6.169, 8.598, 8.517], [2.871, 7.975, 16.464], [10.041, 3.129, 9.812], [7.978, 0.878, 11.304], [7.487, 6.594, 18.244], [3.147, 6.063, 6.758], [3.045, 5.039, 10.605], [7.966, 6.501, 6.014], [5.481, 8.412, 9.956], [5.428, 5.587, 13.343], [1.533, 1.537, 16.817], [3.481, 0.656, 8.177], [3.044, 7.937, 13.834], [1.668, 5.991, 7.448], [6.874, 10.119, 11.414], [1.436, 3.488, 6.148], [8.924, 0.713, 12.513], [3.41, 3.304, 13.337], [7.749, 8.847, 8.708], [1.864, 3.683, 13.189], [4.962, 0.693, 10.209], [2.316, 7.358, 11.42], [9.06, 3.06, 6.494], [9.16, 4.525, 7.139], [2.323, 1.757, 8.365], [9.777, 4.233, 10.986], [6.822, 3.877, 11.147], [1.848, 6.101, 10.47], [2.502, 4.258, 5.135], [5.231, 5.897, 5.358], [8.979, 8.016, 9.287], [6.423, 4.553, 12.566], [0.892, 1.212, 8.887], [1.892, 6.64, 8.927], [5.383, 9.774, 10.918], [0.403, 3.225, 13.767], [6.396, 6.218, 6.501], [3.622, 7.774, 12.341], [6.425, 4.864, 7.439], [9.197, 1.808, 7.528], [4.78, 6.654, 12.27], [5.918, 7.503, 7.357], [6.14, 3.351, 6.862], [2.119, 2.193, 6.813], [5.834, 2.175, 7.931], [3.11, 2.861, 9.292], [3.899, 4.96, 5.785], [4.244, 9.252, 11.955], [10.445, 3.09, 5.554], [4.702, 3.563, 6.113], [4.351, 9.822, 15.214], [3.922, 2.901, 11.849], [0.384, 5.446, 10.778], [10.653, 4.102, 15.124], [5.494, 4.035, 10.158], [3.91, 3.695, 10.45], [8.205, 4.679, 10.712], [8.843, 0.78, 9.857], [7.493, 2.953, 5.979], [1.673, 9.839, 15.059], [7.981, 6.886, 16.748], [9.826, 8.348, 10.506], [9.903, 3.699, 12.51], [9.209, 6.753, 8.345], [0.376, 6.528, 6.527], [5.028, 0.92, 8.596], [7.165, 2.305, 11.214], [9.854, 1.72, 9.01], [5.696, 10.062, 8.096], [9.309, 6.097, 6.897], [1.32, 4.409, 7.508], [2.963, 8.919, 15.167], [7.982, 9.708, 23.303], [9.645, 5.919, 21.294], [2.729, 1.973, 25.069], [6.233, 3.344, 23.594], [3.705, 2.087, 14.323], [7.828, -0.329, 19.777], [4.484, 5.928, 24.696], [4.476, 9.038, 19.816], [2.732, 3.343, 23.596], [6.172, 4.4, 19.854], [9.732, 8.594, 23.596], [5.865, 0.677, 20.46], [6.235, 4.782, 25.12], [7.849, 1.551, 20.846], [9.765, 4.462, 19.866], [7.981, 7.182, 23.112], [0.984, 5.929, 24.696], [0.98, 7.181, 23.112], [9.732, 7.224, 25.069], [6.208, 3.004, 21.485], [0.878, 7.202, 21.009], [6.234, 10.033, 25.119], [0.645, 3.276, 17.03], [2.365, 4.411, 17.516], [10.338, 9.92, 17.635], [9.675, 8.459, 21.446], [2.729, 7.223, 25.071], [9.919, 0.701, 20.592], [2.732, 8.593, 23.598], [7.984, 5.929, 24.695], [4.477, 7.181, 23.113], [4.43, 1.575, 16.95], [0.982, 0.68, 24.694], [0.982, 9.707, 23.306], [0.983, 1.865, 21.005], [0.364, 1.662, 14.089], [2.674, 3.277, 21.428], [8.842, 7.673, 19.028], [0.978, 1.931, 23.11], [0.894, 2.996, 19.311], [2.667, 0.828, 20.573], [9.752, 9.47, 19.449], [7.97, 7.095, 21.001], [9.732, 10.032, 25.12], [4.476, 1.931, 23.11], [4.354, 1.851, 21.009], [0.984, 4.458, 23.306], [2.733, 10.032, 25.12], [6.35, 8.428, 21.504], [6.23, 1.974, 25.065], [6.443, 7.595, 19.116], [4.644, 7.309, 20.944], [2.735, 4.781, 25.121], [4.483, 0.68, 24.694], [9.73, 1.974, 25.065], [4.483, 4.458, 23.306], [6.23, 7.224, 25.068], [9.733, 3.345, 23.594], [7.874, 3.011, 19.543], [7.983, 0.681, 24.692], [4.482, 9.707, 23.306], [5.985, 9.893, 17.822], [9.77, 3.115, 21.462], [6.232, 8.595, 23.595], [2.716, 4.303, 19.46], [7.978, 1.933, 23.109], [9.854, 4.675, 17.846], [10.491, 0.498, 15.872], [9.734, 4.783, 25.12], [9.49, 9.456, 14.989], [7.983, 4.46, 23.304], [2.753, 7.866, 21.511], [6.111, 9.52, 19.386], [1.184, 5.521, 19.957], [6.217, 5.836, 21.25], [4.089, 5.768, 19.704], [4.724, 1.114, 15.431], [2.737, 10.163, 18.167], [4.5, 3.154, 19.472], [4.186, 4.639, 13.891], [1.004, 8.431, 19.467], [6.328, 1.347, 15.136], [10.592, 7.285, 16.848], [4.258, 5.855, 16.542], [7.108, 8.893, 15.256], [0.292, 9.728, 12.723], [7.982, 5.553, 19.527], [6.08, 6.302, 14.585], [6.344, 5.258, 17.916], [7.831, 3.86, 16.047], [9.486, 2.081, 16.593]]}, "run_times": ["melt and quench of 2 cells with the learned potential PET-MAD, 64 runs (163 atoms): 2,195 to 5,053 s each on 4 vCPUs (AMD EPYC, Intel Xeon).", "r²SCAN relaxation, 128 runs (163 atoms): 127 to 901 s each on 16 vCPUs (AMD EPYC, Intel Xeon).", "HSE06 single point, 4 runs (163 atoms): 440 to 866 s each on 16 vCPUs (AMD EPYC, Intel Xeon)."]}